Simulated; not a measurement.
{"fragment": "SiH2", "formula": "SiH2", "face": "tetragonal MoSi₂(112)", "about": "Part of a network of reactions for the thermal atomic layer deposition of MoSi2 on itself. The slab was cut from the crystal at rev-vdW-DF2's lattice (a = 3.215, c = 7.867 Å), and is 8.3 Å thick, with its lowest 57% of atoms held and Si outermost. In rev-vdW-DF2 it had the lowest surface energy of 19 endings of 9 low-index faces that aren't polar, each in its smallest cell, at chemical potentials midway between those of the film's equilibria with its two neighbouring solids. In rev-vdW-DF2's tests of this slab with Cl, CO and an adatom, a finer k-mesh than the energies' moved an energy of adsorption by up to 0.02 eV (1.8%), a wider cell (where the site was the same) by 0.03 eV (2.3%), and more held layers by 0.09 eV (7.4%), where the percentages are of those energies' mean size. Its outer atoms shift off their symmetric places, in patterns that lie within 0.02 eV a cell of one another. The film is taken to be this form of the crystal, though it may grow in another, or be amorphous.", "method": "Plane-wave PAW DFT. rev-vdW-DF2 made the structures and vibrations, from starts that learned potentials proposed, and r²SCAN+rVV10, optB88-vdW and RPBE are single points on those structures. optB88-vdW is close kin to rev-vdW-DF2, so their agreement shows little, and RPBE has no dispersion, so it binds large fragments too weakly. A star marks what is adsorbed. Each fragment is alone in its cell on a clean face, where a film that grows is crowded and rough. Energies are electronic, with no zero-point energy unless they say so. The slab is Mo24Si60, with its lowest 48 atoms held, in a cell of 1.24 nm² by 25 Å, with a dipole correction. Its k-mesh is 2×2 shifted for structures and 3×3 for energies, which are extrapolated from a Gaussian smearing of 0.2 eV. Each energy had a search for lower electronic states. rev-vdW-DF2's also tested for a magnet, and the other methods have spin only where it found one. Free molecules and solids were relaxed in rev-vdW-DF2 too, in cells and meshes of their own, and each method has one cutoff for them and the slab. Atoms count as bonded within 1.22 times the sum of their covalent radii plus 0.1 Å, and hollows of different stacking aren't told apart. Wavenumbers are with the slab held still, so by the reduced mass the stretch of a bond to one of its atoms is too low, by up to about half where that atom is much the lighter.", "search": "The learned potential PET-MAD relaxed 32 starts, which were made by docking it at random sites. It then tried 16 changes to the lowest. Another learned potential relaxed 96 more starts. DFT relaxed 5 of the proposed structures.", "known_errors": ["Against 9 binding energies of H, O and small molecules on Ru, Rh and Ir, derived from measurements, the mean absolute error was 0.33 eV (29% of the mean size) in rev-vdW-DF2, 0.49 (43%) in r²SCAN+rVV10, 0.33 (29%) in optB88-vdW and 0.29 (25%) in RPBE. In rev-vdW-DF2, all of them were too strong. RPBE's error is mostly that of NH₃ and two alkanes, which it binds too weakly or not at all. In rev-vdW-DF2, 7 differences between them of over 0.2 eV (0.61 on average) were 25% off, and 100% had the right sign. So rev-vdW-DF2 missed our pass mark (0.2 eV and 25%, with differences under 50% off and 85% right in sign). Trends between faces are barely tested. No measured case had a halogen, a precursor or a large ligand, or was on Mo or a compound.", "A random 75 early fragments were searched again, about three times as hard and from another seed. In rev-vdW-DF2 that found a state over 0.1 eV lower (3% of a mean formation energy) in 6 of them, by at most 0.8 eV. The larger ones among them had had about 50 to 65 starts on PET-MAD, where later ones have 112."], "formation_energy_eV": {"reaction": "SiH4(g) → SiH2* + H2(g)", "rev-vdW-DF2": -0.62, "r²SCAN+rVV10": -0.69, "optB88-vdW": -0.55, "RPBE": -0.24, "range": "0.45 eV, 86% of their mean size (0.14 eV without RPBE)", "signs": "agree"}, "in_rev-vdW-DF2": {"bonded": "Si to 1 Mo and 1 Si", "bonds_to_the_slab_Å": {"Si1–Si(s)": [2.27], "Si1–Mo(s)": [2.61]}, "own_bonds_Å": {"Si1–H2": 1.5, "Si1–H3": 1.5}, "bader_charge_e": 0.16, "bader_charges_e": {"Si1": 1.44, "H2": -0.64, "H3": -0.64}, "work_function_eV": {"clean": 4.58, "with_it": 4.61}, "d_band_centre_of_the_bonded_atoms_when_clean_eV": -0.28, "largest_move_of_a_slab_atom_Å": 0.22, "wavenumbers_cm-1": "63 200 332 448 508 534 901 2105 2124", "poses_and_their_eV_above_it_on_the_structures_mesh": [["Si to 1 Mo and 1 Si", 0.0], ["Si to 1 Mo and 1 Si", 0.14], ["Si to 2 Si", 0.16]], "structure_Å": "Si1 0.00 0.00 1.41; H2 1.05 -0.42 2.39; H3 -1.01 0.86 2.11; Mo(s) 0.54 0.28 -1.12; Si(s) -0.90 -1.64 0.12"}, "run_times": ["a search for a fragment's poses with the learned potential PET-MAD (87 atoms): 127 s on 16 vCPUs (AMD EPYC).", "relaxations with a learned potential, and not DFT (87 atoms): 15 s on one shared H100.", "rev-vdW-DF2 relaxation of a slab, 6 runs (84 to 87 atoms): 23 to 104 s each on 16 vCPUs (AMD EPYC).", "rev-vdW-DF2 single point on a slab, with a search for lower electronic states, 3 runs (84 to 87 atoms): 16 to 242 s each on 16 vCPUs (AMD EPYC).", "r²SCAN+rVV10 single point on a slab, with a search for lower electronic states, 2 runs (84 to 87 atoms): 92 to 132 s each on 16 vCPUs (AMD EPYC).", "optB88-vdW single point on a slab, with a search for lower electronic states, 2 runs (84 to 87 atoms): 29 to 49 s each on 16 vCPUs (AMD EPYC).", "RPBE single point on a slab, with a search for lower electronic states, 2 runs (84 to 87 atoms): 32 to 41 s each on 16 vCPUs (AMD EPYC).", "rev-vdW-DF2 force constants of an adsorbate by finite differences in the DFT code (87 atoms): 197 s on 16 vCPUs (AMD EPYC)."]}